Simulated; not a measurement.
{"material": "amorphous La₀.₇Ga₀.₃O₁.₅ on 4H-SiC", "family": "amorphous insulators on GaN and silicon carbide", "design": {"channel": "4H-SiC", "host": "La", "guest": "Ga", "share": 0.3, "nitrogen": 0}, "what": "one periodic stack of amorphous La₀.₇Ga₀.₃O₁.₅ and 4H-SiC(0001), with two interfaces", "formula": "Ga11La25C120H24O66Si120", "method": "Quenched from the melt with the learned potential PET-MAD, and partly relaxed in r²SCAN with the channel's inner planes held. The barriers use this stack's line-up, HSE06 edges for the channel, and dielectric-dependent PBE0 edges for the vibrating glass. The channel is two mirrored halves, whose backs are capped with hydrogen and face each other across a gap.", "check_against_measurements": {"summary": "Barriers for holes were compared with 18 photoemission values from three groups, mostly of simple oxides on GaN. A change of insulator within one group's values was 0.63 eV off, against 1.03 eV for predicting no change, but among the metal oxides alone it was hardly better than predicting no change. Barriers for electrons failed the same check (1.6 eV off, no better than no change), and oxynitrides, the interface's own dipole and the other properties are unchecked.", "properties": {"barrier for holes": {"bar": "missed, with an error in a change of 0.63 eV, where 0.5 was allowed and predicting no change gives 1.03", "least_change_taken_as_resolved": "0.65 eV"}}, "failed": {"barrier for electrons": "an error in a change of 1.63 eV, against a bar of 0.50 and 1.60 for predicting no change"}}, "known_limit": "Against 12 measured cases on GaN and SiC, ten of this method's conduction edges were within about 0.8 eV, as often high as low. MgO's was about 3 eV too low, and that of an oxide of Al and Ti 1.5 eV too high. So a change in the barrier for electrons between insulators was no better than predicting none.", "caveats": ["By our own rule, a cell is partly crystallised if its cations' strongest Bragg peak is over half a perfect crystal's. Glassy ones have 0.15 to 0.4 of it, and some lie between.", "The hybrid's gaps of these glasses can miss those of real films by about 2 eV either way. Silica's is 9.9 eV against a measured 8.9 (Afanas'ev and Stesmans, 2000), and MgO's barriers on GaN are 2.3 eV for holes and 0.1 for electrons, against a measured 1.2 and 2.8 (Supardan and colleagues, 2019)."], "quench_ps": 13.8, "partly_crystallised": false, "strongest_bragg_peak_of_the_cations": 0.273, "barriers_ev": {"electrons": 0.27, "holes": 1.899}, "r2scan_gap_at_one_k_point_ev": 2.849, "largest_force_left_ev_angstrom": 0.307, "structure_from_learned_potential": {"lattice_angstrom": [[9.228, 5.328, 0.0], [-9.228, 5.328, 0.0], [0.0, 0.0, 45.488]], "sites_fractional": [["Si", 0.0016, 0.4999, 0.6017], ["Si", 0.1672, 0.8316, 0.6033], ["Si", 0.0015, 0.0002, 0.6009], ["Si", 0.1611, 0.3311, 0.601], ["Si", 0.3313, 0.665, 0.6035], ["Si", 0.334, 0.1683, 0.6024], ["Si", 0.4979, 0.5003, 0.6011], ["Si", 0.6649, 0.8336, 0.6022], ["Si", 0.4961, 0.9961, 0.6048], ["Si", 0.6664, 0.3315, 0.6021], ["Si", 0.8303, 0.6647, 0.6034], ["Si", 0.8332, 0.1673, 0.6015], ["C", 0.1672, 0.667, 0.5886], ["C", 0.332, 0.9991, 0.5896], ["C", 0.1669, 0.1662, 0.588], ["C", 0.3313, 0.4994, 0.5886], ["C", 0.498, 0.8318, 0.5894], ["C", 0.5012, 0.3341, 0.5883], ["C", 0.6664, 0.6675, 0.5888], ["C", 0.8329, 0.9997, 0.5883], ["C", 0.6636, 0.1637, 0.5895], ["C", 0.8329, 0.4999, 0.5892], ["C", 0.9991, 0.8303, 0.5897], ["C", 0.9964, 0.3328, 0.5874], ["Si", 0.1671, 0.667, 0.5471], ["Si", 0.3331, 0.9995, 0.5476], ["Si", 0.1669, 0.1665, 0.5468], ["Si", 0.3331, 0.5003, 0.5471], ["Si", 0.4993, 0.8331, 0.5475], ["Si", 0.5002, 0.3333, 0.5469], ["Si", 0.6668, 0.667, 0.547], ["Si", 0.8331, 1.0, 0.5468], ["Si", 0.6658, 0.1659, 0.5474], ["Si", 0.8331, 0.5001, 0.5472], ["Si", 0.9999, 0.8323, 0.5473], ["Si", 0.9991, 0.3332, 0.5465], ["C", 0.1667, 0.5, 0.5334], ["C", 0.3333, 0.8333, 0.5334], ["C", 0.1667, 1.0, 0.5334], ["C", 0.3333, 0.3333, 0.5334], ["C", 0.5, 0.6667, 0.5334], ["C", 0.5, 0.1667, 0.5334], ["C", 0.6667, 0.5, 0.5334], ["C", 0.8333, 0.8333, 0.5334], ["C", 0.6667, 1.0, 0.5334], ["C", 0.8333, 0.3333, 0.5334], ["C", 0.0, 0.6667, 0.5334], ["C", 0.0, 0.1667, 0.5334], ["Si", 0.1667, 0.5, 0.4917], ["Si", 0.3333, 0.8333, 0.4917], ["Si", 0.1667, 1.0, 0.4917], ["Si", 0.3333, 0.3333, 0.4917], ["Si", 0.5, 0.6667, 0.4917], ["Si", 0.5, 0.1667, 0.4917], ["Si", 0.6667, 0.5, 0.4917], ["Si", 0.8333, 0.8333, 0.4917], ["Si", 0.6667, 1.0, 0.4917], ["Si", 0.8333, 0.3333, 0.4917], ["Si", 0.0, 0.6667, 0.4917], ["Si", 0.0, 0.1667, 0.4917], ["C", 0.1667, 0.6667, 0.4779], ["C", 0.3333, 0.0, 0.4779], ["C", 0.1667, 0.1667, 0.4779], ["C", 0.3333, 0.5, 0.4779], ["C", 0.5, 0.8333, 0.4779], ["C", 0.5, 0.3333, 0.4779], ["C", 0.6667, 0.6667, 0.4779], ["C", 0.8333, 0.0, 0.4779], ["C", 0.6667, 0.1667, 0.4779], ["C", 0.8333, 0.5, 0.4779], ["C", 0.0, 0.8333, 0.4779], ["C", 0.0, 0.3333, 0.4779], ["Si", 0.1667, 0.6667, 0.4364], ["Si", 0.3333, 0.0, 0.4364], ["Si", 0.1667, 0.1667, 0.4364], ["Si", 0.3333, 0.5, 0.4364], ["Si", 0.5, 0.8333, 0.4364], ["Si", 0.5, 0.3333, 0.4364], ["Si", 0.6667, 0.6667, 0.4364], ["Si", 0.8333, 0.0, 0.4364], ["Si", 0.6667, 0.1667, 0.4364], ["Si", 0.8333, 0.5, 0.4364], ["Si", 0.0, 0.8333, 0.4364], ["Si", 0.0, 0.3333, 0.4364], ["C", 1.0, 0.5, 0.4227], ["C", 0.1667, 0.8333, 0.4227], ["C", 0.0, 0.0, 0.4227], ["C", 0.1667, 0.3333, 0.4227], ["C", 0.3333, 0.6667, 0.4227], ["C", 0.3333, 0.1667, 0.4227], ["C", 0.5, 0.5, 0.4227], ["C", 0.6667, 0.8333, 0.4227], ["C", 0.5, 1.0, 0.4227], ["C", 0.6667, 0.3333, 0.4227], ["C", 0.8333, 0.6667, 0.4227], ["C", 0.8333, 0.1667, 0.4227], ["Si", 1.0, 0.5, 0.381], ["Si", 0.1667, 0.8333, 0.381], ["Si", 0.0, 0.0, 0.381], ["Si", 0.1667, 0.3333, 0.381], ["Si", 0.3333, 0.6667, 0.381], ["Si", 0.3333, 0.1667, 0.381], ["Si", 0.5, 0.5, 0.381], ["Si", 0.6667, 0.8333, 0.381], ["Si", 0.5, 1.0, 0.381], ["Si", 0.6667, 0.3333, 0.381], ["Si", 0.8333, 0.6667, 0.381], ["Si", 0.8333, 0.1667, 0.381], ["C", 0.1667, 0.6667, 0.3672], ["C", 0.3333, 0.0, 0.3672], ["C", 0.1667, 0.1667, 0.3672], ["C", 0.3333, 0.5, 0.3672], ["C", 0.5, 0.8333, 0.3672], ["C", 0.5, 0.3333, 0.3672], ["C", 0.6667, 0.6667, 0.3672], ["C", 0.8333, 0.0, 0.3672], ["C", 0.6667, 0.1667, 0.3672], ["C", 0.8333, 0.5, 0.3672], ["C", 0.0, 0.8333, 0.3672], ["C", 0.0, 0.3333, 0.3672], ["H", 0.1667, 0.6667, 0.3437], ["H", 0.3333, 0.0, 0.3437], ["H", 0.1667, 0.1667, 0.3437], ["H", 0.3333, 0.5, 0.3437], ["H", 0.5, 0.8333, 0.3437], ["H", 0.5, 0.3333, 0.3437], ["H", 0.6667, 0.6667, 0.3437], ["H", 0.8333, 0.0, 0.3437], ["H", 0.6667, 0.1667, 0.3437], ["H", 0.8333, 0.5, 0.3437], ["H", 0.0, 0.8333, 0.3437], ["H", 0.0, 0.3333, 0.3437], ["Si", 0.0073, 0.5059, 0.9987], ["Si", 0.1699, 0.8406, 0.9996], ["Si", 0.0018, 0.0041, 0.0015], ["Si", 0.1728, 0.339, 0.0006], ["Si", 0.3371, 0.6651, 0.9997], ["Si", 0.3342, 0.1712, 0.9997], ["Si", 0.5055, 0.5045, 0.0004], ["Si", 0.6669, 0.835, 0.0001], ["Si", 0.501, 0.0005, 0.9982], ["Si", 0.6705, 0.3381, 1.0], ["Si", 0.838, 0.6708, 0.0003], ["Si", 0.8337, 0.1687, 0.9996], ["C", 0.1717, 0.672, 0.013], ["C", 0.3373, 0.0048, 0.0131], ["C", 0.1685, 0.1705, 0.0143], ["C", 0.3377, 0.5015, 0.0143], ["C", 0.501, 0.8353, 0.0132], ["C", 0.5029, 0.3365, 0.0136], ["C", 0.6712, 0.6706, 0.0139], ["C", 0.8332, 0.0024, 0.0138], ["C", 0.6674, 0.168, 0.0127], ["C", 0.8386, 0.5039, 0.0133], ["C", 0.0025, 0.837, 0.0138], ["C", 0.0024, 0.336, 0.0129], ["Si", 0.1675, 0.6677, 0.0549], ["Si", 0.3342, 0.0007, 0.055], ["Si", 0.1671, 0.1675, 0.0557], ["Si", 0.334, 0.5001, 0.0556], ["Si", 0.4998, 0.8339, 0.0551], ["Si", 0.5003, 0.3337, 0.0552], ["Si", 0.6675, 0.6673, 0.0555], ["Si", 0.833, 0.0004, 0.0555], ["Si", 0.6665, 0.1665, 0.0549], ["Si", 0.8344, 0.5007, 0.0551], ["Si", 0.0004, 0.8337, 0.0555], ["Si", 0.0002, 0.3337, 0.055], ["C", 0.1667, 0.5, 0.0691], ["C", 0.3333, 0.8333, 0.0691], ["C", 0.1667, 1.0, 0.0691], ["C", 0.3333, 0.3333, 0.0691], ["C", 0.5, 0.6667, 0.0691], ["C", 0.5, 0.1667, 0.0691], ["C", 0.6667, 0.5, 0.0691], ["C", 0.8333, 0.8333, 0.0691], ["C", 0.6667, 1.0, 0.0691], ["C", 0.8333, 0.3333, 0.0691], ["C", 0.0, 0.6667, 0.0691], ["C", 0.0, 0.1667, 0.0691], ["Si", 0.1667, 0.5, 0.1107], ["Si", 0.3333, 0.8333, 0.1107], ["Si", 0.1667, 1.0, 0.1107], ["Si", 0.3333, 0.3333, 0.1107], ["Si", 0.5, 0.6667, 0.1107], ["Si", 0.5, 0.1667, 0.1107], ["Si", 0.6667, 0.5, 0.1107], ["Si", 0.8333, 0.8333, 0.1107], ["Si", 0.6667, 1.0, 0.1107], ["Si", 0.8333, 0.3333, 0.1107], ["Si", 0.0, 0.6667, 0.1107], ["Si", 0.0, 0.1667, 0.1107], ["C", 0.1667, 0.6667, 0.1246], ["C", 0.3333, 0.0, 0.1246], ["C", 0.1667, 0.1667, 0.1246], ["C", 0.3333, 0.5, 0.1246], ["C", 0.5, 0.8333, 0.1246], ["C", 0.5, 0.3333, 0.1246], ["C", 0.6667, 0.6667, 0.1246], ["C", 0.8333, 0.0, 0.1246], ["C", 0.6667, 0.1667, 0.1246], ["C", 0.8333, 0.5, 0.1246], ["C", 0.0, 0.8333, 0.1246], ["C", 0.0, 0.3333, 0.1246], ["Si", 0.1667, 0.6667, 0.1661], ["Si", 0.3333, 0.0, 0.1661], ["Si", 0.1667, 0.1667, 0.1661], ["Si", 0.3333, 0.5, 0.1661], ["Si", 0.5, 0.8333, 0.1661], ["Si", 0.5, 0.3333, 0.1661], ["Si", 0.6667, 0.6667, 0.1661], ["Si", 0.8333, 0.0, 0.1661], ["Si", 0.6667, 0.1667, 0.1661], ["Si", 0.8333, 0.5, 0.1661], ["Si", 0.0, 0.8333, 0.1661], ["Si", 0.0, 0.3333, 0.1661], ["C", 1.0, 0.5, 0.1798], ["C", 0.1667, 0.8333, 0.1798], ["C", 0.0, 0.0, 0.1798], ["C", 0.1667, 0.3333, 0.1798], ["C", 0.3333, 0.6667, 0.1798], ["C", 0.3333, 0.1667, 0.1798], ["C", 0.5, 0.5, 0.1798], ["C", 0.6667, 0.8333, 0.1798], ["C", 0.5, 1.0, 0.1798], ["C", 0.6667, 0.3333, 0.1798], ["C", 0.8333, 0.6667, 0.1798], ["C", 0.8333, 0.1667, 0.1798], ["Si", 1.0, 0.5, 0.2214], ["Si", 0.1667, 0.8333, 0.2214], ["Si", 0.0, 0.0, 0.2214], ["Si", 0.1667, 0.3333, 0.2214], ["Si", 0.3333, 0.6667, 0.2214], ["Si", 0.3333, 0.1667, 0.2214], ["Si", 0.5, 0.5, 0.2214], ["Si", 0.6667, 0.8333, 0.2214], ["Si", 0.5, 1.0, 0.2214], ["Si", 0.6667, 0.3333, 0.2214], ["Si", 0.8333, 0.6667, 0.2214], ["Si", 0.8333, 0.1667, 0.2214], ["C", 0.1667, 0.6667, 0.2353], ["C", 0.3333, 0.0, 0.2353], ["C", 0.1667, 0.1667, 0.2353], ["C", 0.3333, 0.5, 0.2353], ["C", 0.5, 0.8333, 0.2353], ["C", 0.5, 0.3333, 0.2353], ["C", 0.6667, 0.6667, 0.2353], ["C", 0.8333, 0.0, 0.2353], ["C", 0.6667, 0.1667, 0.2353], ["C", 0.8333, 0.5, 0.2353], ["C", 0.0, 0.8333, 0.2353], ["C", 0.0, 0.3333, 0.2353], ["H", 0.1667, 0.6667, 0.2588], ["H", 0.3333, 0.0, 0.2588], ["H", 0.1667, 0.1667, 0.2588], ["H", 0.3333, 0.5, 0.2588], ["H", 0.5, 0.8333, 0.2588], ["H", 0.5, 0.3333, 0.2588], ["H", 0.6667, 0.6667, 0.2588], ["H", 0.8333, 0.0, 0.2588], ["H", 0.6667, 0.1667, 0.2588], ["H", 0.8333, 0.5, 0.2588], ["H", 0.0, 0.8333, 0.2588], ["H", 0.0, 0.3333, 0.2588], ["O", 0.2489, 0.9079, 0.7804], ["La", 0.9397, 0.6015, 0.7398], ["La", 0.8586, 0.4988, 0.9287], ["O", 0.9894, 0.9026, 0.865], ["Ga", 0.6526, 0.4911, 0.6554], ["Ga", 0.7258, 0.5091, 0.8127], ["O", 0.6619, 0.8281, 0.9638], ["Ga", 0.1584, 0.6578, 0.6601], ["O", 0.1688, 0.8548, 0.9637], ["O", 0.5508, 0.8477, 0.7372], ["O", 0.8387, 0.0484, 0.7587], ["La", 0.4495, 0.1255, 0.6771], ["O", 0.5191, 0.5194, 0.9644], ["O", 0.2534, 0.1393, 0.8232], ["O", 0.7967, 0.8394, 0.9167], ["O", 0.9945, 0.9957, 0.6371], ["O", 0.5396, 0.9204, 0.8055], ["O", 0.3003, 0.9109, 0.8442], ["O", 0.9924, 0.6174, 0.6876], ["O", 0.671, 0.3373, 0.6389], ["La", 0.6715, 0.1221, 0.7445], ["O", 0.3307, 0.1778, 0.964], ["O", 0.5557, 0.372, 0.794], ["La", 0.3834, 0.4512, 0.8173], ["O", 0.3172, 0.4092, 0.8683], ["O", 0.3228, 0.6647, 0.6396], ["O", 0.6729, 0.8461, 0.6387], ["La", 0.3705, 0.4749, 0.9216], ["O", 0.547, 0.1811, 0.8527], ["Ga", 0.6858, 0.6817, 0.9447], ["O", 0.8535, 0.9552, 0.6906], ["O", 0.7988, 0.4753, 0.848], ["Ga", 0.3787, 0.0501, 0.8729], ["O", 0.4277, 0.6917, 0.9033], ["O", 0.8389, 0.6757, 0.9634], ["O", 0.0109, 0.5024, 0.6377], ["O", 0.0735, 0.3442, 0.6996], ["O", 0.4654, 0.5844, 0.7739], ["La", 0.0717, 0.8368, 0.8233], ["La", 0.8625, 0.3417, 0.6778], ["La", 0.2922, 0.3428, 0.6704], ["O", 0.7571, 0.2341, 0.7952], ["O", 0.5606, 0.3901, 0.6885], ["La", 0.2725, 0.7611, 0.9323], ["O", 0.8045, 0.3588, 0.726], ["O", 0.0909, 0.2714, 0.8108], ["O", 0.0035, 0.0173, 0.9654], ["O", 0.4475, 0.9656, 0.8999], ["O", 0.8381, 0.1629, 0.9625], ["O", 0.2135, 0.1675, 0.7601], ["Ga", 0.2384, 0.0072, 0.7468], ["O", 0.3419, 0.1802, 0.6379], ["O", 0.1629, 0.8208, 0.6402], ["La", 0.494, 0.1847, 0.9325], ["O", 0.7261, 0.622, 0.7407], ["La", 0.3569, 0.7388, 0.7726], ["La", 0.687, 0.9835, 0.92], ["O", 0.0503, 0.7077, 0.908], ["La", 0.7443, 0.7222, 0.8716], ["La", 0.5031, 0.4184, 0.7406], ["O", 0.6678, 0.6454, 0.8216], ["Ga", 0.0133, 0.185, 0.9496], ["La", 0.5268, 0.8243, 0.6851], ["Ga", 0.2079, 0.5215, 0.7172], ["La", 0.0227, 0.1243, 0.7251], ["O", 0.9522, 0.949, 0.8013], ["La", 0.71, 0.787, 0.768], ["O", 0.3398, 0.6477, 0.9642], ["O", 0.5022, 0.5031, 0.6375], ["Ga", 0.8402, 0.0065, 0.6533], ["O", 0.2808, 0.115, 0.8954], ["O", 0.8826, 0.2561, 0.8512], ["O", 0.6757, 0.904, 0.8641], ["O", 0.4346, 0.1157, 0.7369], ["O", 0.014, 0.1525, 0.911], ["O", 0.3705, 0.5029, 0.7128], ["O", 0.2072, 0.1112, 0.6936], ["La", 0.4621, 0.1172, 0.8046], ["O", 0.1758, 0.3413, 0.9638], ["La", 0.4254, 0.7853, 0.8555], ["La", 0.0172, 0.8549, 0.6779], ["O", 0.0183, 0.5143, 0.9629], ["La", 0.99, 0.4259, 0.8113], ["La", 0.1183, 0.1812, 0.8656], ["La", 0.7841, 0.0532, 0.8193], ["O", 0.6423, 0.0834, 0.6928], ["O", 0.8369, 0.1637, 0.6381], ["O", 0.726, 0.2673, 0.9049], ["O", 0.271, 0.6064, 0.8189], ["O", 0.5013, 0.9969, 0.9615], ["O", 0.8157, 0.6555, 0.6404], ["Ga", 0.1169, 0.1266, 0.7955], ["O", 0.1353, 0.546, 0.7524], ["O", 0.9117, 0.6019, 0.7949], ["O", 0.271, 0.6953, 0.6951], ["O", 0.1444, 0.3257, 0.6359], ["Ga", 0.7391, 0.2932, 0.865], ["O", 0.4882, 0.9904, 0.6404], ["La", 0.0518, 0.9193, 0.9226], ["O", 0.6749, 0.3426, 0.964], ["O", 0.0585, 0.8785, 0.7307], ["O", 0.629, 0.5471, 0.9121]]}, "structure_after_r2scan": {"lattice_angstrom": [[9.228, 5.328, 0.0], [-9.228, 5.328, 0.0], [0.0, 0.0, 45.488]], "sites_fractional": [["Si", 1.0, 0.4967, 0.6018], ["Si", 0.1662, 0.8282, 0.6042], ["Si", 0.0018, 0.9986, 0.6013], ["Si", 0.1608, 0.3302, 0.6009], ["Si", 0.331, 0.6641, 0.603], ["Si", 0.3332, 0.1666, 0.6022], ["Si", 0.4961, 0.4989, 0.6011], ["Si", 0.6656, 0.8323, 0.6021], ["Si", 0.4956, 0.994, 0.6045], ["Si", 0.6654, 0.3292, 0.6018], ["Si", 0.8285, 0.6615, 0.6035], ["Si", 0.8328, 0.1648, 0.6017], ["C", 0.1658, 0.6647, 0.5887], ["C", 0.3308, 0.9968, 0.5898], ["C", 0.1663, 0.1649, 0.588], ["C", 0.3305, 0.4983, 0.5884], ["C", 0.4986, 0.8307, 0.5892], ["C", 0.5005, 0.3331, 0.5883], ["C", 0.6655, 0.6656, 0.5888], ["C", 0.8334, 0.9983, 0.5883], ["C", 0.6635, 0.1619, 0.5895], ["C", 0.8321, 0.4979, 0.5891], ["C", 0.9984, 0.8282, 0.5902], ["C", 0.9956, 0.3306, 0.5874], ["Si", 0.1667, 0.6667, 0.5473], ["Si", 0.3326, 0.9989, 0.5478], ["Si", 0.1667, 0.1662, 0.5469], ["Si", 0.3329, 0.5, 0.547], ["Si", 0.4995, 0.8328, 0.5475], ["Si", 0.5001, 0.3332, 0.547], ["Si", 0.6667, 0.6666, 0.5471], ["Si", 0.8333, 0.9999, 0.5469], ["Si", 0.6657, 0.1655, 0.5474], ["Si", 0.8332, 0.4998, 0.5473], ["Si", 0.9998, 0.8318, 0.5477], ["Si", 0.9989, 0.3328, 0.5466], ["C", 0.1667, 0.5, 0.5334], ["C", 0.3333, 0.8333, 0.5334], ["C", 0.1667, 1.0, 0.5334], ["C", 0.3333, 0.3333, 0.5334], ["C", 0.5, 0.6667, 0.5334], ["C", 0.5, 0.1667, 0.5334], ["C", 0.6667, 0.5, 0.5334], ["C", 0.8333, 0.8333, 0.5334], ["C", 0.6667, 1.0, 0.5334], ["C", 0.8333, 0.3333, 0.5334], ["C", 0.0, 0.6667, 0.5334], ["C", 0.0, 0.1667, 0.5334], ["Si", 0.1667, 0.5, 0.4917], ["Si", 0.3333, 0.8333, 0.4917], ["Si", 0.1667, 1.0, 0.4917], ["Si", 0.3333, 0.3333, 0.4917], ["Si", 0.5, 0.6667, 0.4917], ["Si", 0.5, 0.1667, 0.4917], ["Si", 0.6667, 0.5, 0.4917], ["Si", 0.8333, 0.8333, 0.4917], ["Si", 0.6667, 1.0, 0.4917], ["Si", 0.8333, 0.3333, 0.4917], ["Si", 0.0, 0.6667, 0.4917], ["Si", 0.0, 0.1667, 0.4917], ["C", 0.1667, 0.6667, 0.4779], ["C", 0.3333, 0.0, 0.4779], ["C", 0.1667, 0.1667, 0.4779], ["C", 0.3333, 0.5, 0.4779], ["C", 0.5, 0.8333, 0.4779], ["C", 0.5, 0.3333, 0.4779], ["C", 0.6667, 0.6667, 0.4779], ["C", 0.8333, 0.0, 0.4779], ["C", 0.6667, 0.1667, 0.4779], ["C", 0.8333, 0.5, 0.4779], ["C", 0.0, 0.8333, 0.4779], ["C", 0.0, 0.3333, 0.4779], ["Si", 0.1667, 0.6667, 0.4364], ["Si", 0.3333, 0.0, 0.4364], ["Si", 0.1667, 0.1667, 0.4364], ["Si", 0.3333, 0.5, 0.4364], ["Si", 0.5, 0.8333, 0.4364], ["Si", 0.5, 0.3333, 0.4364], ["Si", 0.6667, 0.6667, 0.4364], ["Si", 0.8333, 0.0, 0.4364], ["Si", 0.6667, 0.1667, 0.4364], ["Si", 0.8333, 0.5, 0.4364], ["Si", 0.0, 0.8333, 0.4364], ["Si", 0.0, 0.3333, 0.4364], ["C", 1.0, 0.5, 0.4227], ["C", 0.1667, 0.8333, 0.4227], ["C", 0.0, 0.0, 0.4227], ["C", 0.1667, 0.3333, 0.4227], ["C", 0.3333, 0.6667, 0.4227], ["C", 0.3333, 0.1667, 0.4227], ["C", 0.5, 0.5, 0.4227], ["C", 0.6667, 0.8333, 0.4227], ["C", 0.5, 1.0, 0.4227], ["C", 0.6667, 0.3333, 0.4227], ["C", 0.8333, 0.6667, 0.4227], ["C", 0.8333, 0.1667, 0.4227], ["Si", 1.0, 0.5, 0.381], ["Si", 0.1667, 0.8333, 0.381], ["Si", 0.0, 0.0, 0.381], ["Si", 0.1667, 0.3333, 0.381], ["Si", 0.3333, 0.6667, 0.381], ["Si", 0.3333, 0.1667, 0.381], ["Si", 0.5, 0.5, 0.381], ["Si", 0.6667, 0.8333, 0.381], ["Si", 0.5, 1.0, 0.381], ["Si", 0.6667, 0.3333, 0.381], ["Si", 0.8333, 0.6667, 0.381], ["Si", 0.8333, 0.1667, 0.381], ["C", 0.1667, 0.6667, 0.3672], ["C", 0.3333, 0.0, 0.3672], ["C", 0.1667, 0.1667, 0.3672], ["C", 0.3333, 0.5, 0.3672], ["C", 0.5, 0.8333, 0.3672], ["C", 0.5, 0.3333, 0.3672], ["C", 0.6667, 0.6667, 0.3672], ["C", 0.8333, 0.0, 0.3672], ["C", 0.6667, 0.1667, 0.3672], ["C", 0.8333, 0.5, 0.3672], ["C", 0.0, 0.8333, 0.3672], ["C", 0.0, 0.3333, 0.3672], ["H", 0.1667, 0.6667, 0.3437], ["H", 0.3333, 0.0, 0.3437], ["H", 0.1667, 0.1667, 0.3437], ["H", 0.3333, 0.5, 0.3437], ["H", 0.5, 0.8333, 0.3437], ["H", 0.5, 0.3333, 0.3437], ["H", 0.6667, 0.6667, 0.3437], ["H", 0.8333, 0.0, 0.3437], ["H", 0.6667, 0.1667, 0.3437], ["H", 0.8333, 0.5, 0.3437], ["H", 0.0, 0.8333, 0.3437], ["H", 0.0, 0.3333, 0.3437], ["Si", 0.0025, 0.5033, 0.9986], ["Si", 0.1705, 0.8398, 0.9984], ["Si", 0.9998, 0.0018, 0.0015], ["Si", 0.1712, 0.3395, 0.0011], ["Si", 0.3366, 0.6679, 0.0006], ["Si", 0.3322, 0.1725, 0.9997], ["Si", 0.5015, 0.5034, 0.0004], ["Si", 0.6654, 0.8327, 0.0012], ["Si", 0.5036, 0.9992, 0.0], ["Si", 0.6643, 0.3331, 0.0001], ["Si", 0.8347, 0.6682, 1.0], ["Si", 0.834, 0.1675, 0.9998], ["C", 0.1682, 0.6705, 0.0128], ["C", 0.3368, 0.0048, 0.0127], ["C", 0.1662, 0.1693, 0.0144], ["C", 0.3357, 0.502, 0.0146], ["C", 0.5011, 0.8344, 0.0147], ["C", 0.5, 0.3359, 0.0139], ["C", 0.669, 0.6682, 0.0142], ["C", 0.8325, 0.0011, 0.0141], ["C", 0.6686, 0.168, 0.0134], ["C", 0.8341, 0.5008, 0.0129], ["C", 0.0018, 0.8351, 0.0132], ["C", 0.0009, 0.3357, 0.0131], ["Si", 0.1667, 0.6674, 0.0547], ["Si", 0.334, 0.0006, 0.0547], ["Si", 0.1668, 0.1672, 0.0556], ["Si", 0.3337, 0.5, 0.0557], ["Si", 0.4999, 0.8335, 0.0556], ["Si", 0.4998, 0.3337, 0.0552], ["Si", 0.667, 0.6665, 0.0555], ["Si", 0.8328, 0.0002, 0.0555], ["Si", 0.6671, 0.1667, 0.0551], ["Si", 0.8335, 0.5001, 0.0549], ["Si", 0.0004, 0.8332, 0.0551], ["Si", 0.9998, 0.3337, 0.055], ["C", 0.1667, 0.5, 0.0691], ["C", 0.3333, 0.8333, 0.0691], ["C", 0.1667, 1.0, 0.0691], ["C", 0.3333, 0.3333, 0.0691], ["C", 0.5, 0.6667, 0.0691], ["C", 0.5, 0.1667, 0.0691], ["C", 0.6667, 0.5, 0.0691], ["C", 0.8333, 0.8333, 0.0691], ["C", 0.6667, 1.0, 0.0691], ["C", 0.8333, 0.3333, 0.0691], ["C", 0.0, 0.6667, 0.0691], ["C", 0.0, 0.1667, 0.0691], ["Si", 0.1667, 0.5, 0.1107], ["Si", 0.3333, 0.8333, 0.1107], ["Si", 0.1667, 1.0, 0.1107], ["Si", 0.3333, 0.3333, 0.1107], ["Si", 0.5, 0.6667, 0.1107], ["Si", 0.5, 0.1667, 0.1107], ["Si", 0.6667, 0.5, 0.1107], ["Si", 0.8333, 0.8333, 0.1107], ["Si", 0.6667, 1.0, 0.1107], ["Si", 0.8333, 0.3333, 0.1107], ["Si", 0.0, 0.6667, 0.1107], ["Si", 0.0, 0.1667, 0.1107], ["C", 0.1667, 0.6667, 0.1246], ["C", 0.3333, 0.0, 0.1246], ["C", 0.1667, 0.1667, 0.1246], ["C", 0.3333, 0.5, 0.1246], ["C", 0.5, 0.8333, 0.1246], ["C", 0.5, 0.3333, 0.1246], ["C", 0.6667, 0.6667, 0.1246], ["C", 0.8333, 0.0, 0.1246], ["C", 0.6667, 0.1667, 0.1246], ["C", 0.8333, 0.5, 0.1246], ["C", 0.0, 0.8333, 0.1246], ["C", 0.0, 0.3333, 0.1246], ["Si", 0.1667, 0.6667, 0.1661], ["Si", 0.3333, 0.0, 0.1661], ["Si", 0.1667, 0.1667, 0.1661], ["Si", 0.3333, 0.5, 0.1661], ["Si", 0.5, 0.8333, 0.1661], ["Si", 0.5, 0.3333, 0.1661], ["Si", 0.6667, 0.6667, 0.1661], ["Si", 0.8333, 0.0, 0.1661], ["Si", 0.6667, 0.1667, 0.1661], ["Si", 0.8333, 0.5, 0.1661], ["Si", 0.0, 0.8333, 0.1661], ["Si", 0.0, 0.3333, 0.1661], ["C", 1.0, 0.5, 0.1798], ["C", 0.1667, 0.8333, 0.1798], ["C", 0.0, 0.0, 0.1798], ["C", 0.1667, 0.3333, 0.1798], ["C", 0.3333, 0.6667, 0.1798], ["C", 0.3333, 0.1667, 0.1798], ["C", 0.5, 0.5, 0.1798], ["C", 0.6667, 0.8333, 0.1798], ["C", 0.5, 1.0, 0.1798], ["C", 0.6667, 0.3333, 0.1798], ["C", 0.8333, 0.6667, 0.1798], ["C", 0.8333, 0.1667, 0.1798], ["Si", 1.0, 0.5, 0.2214], ["Si", 0.1667, 0.8333, 0.2214], ["Si", 0.0, 0.0, 0.2214], ["Si", 0.1667, 0.3333, 0.2214], ["Si", 0.3333, 0.6667, 0.2214], ["Si", 0.3333, 0.1667, 0.2214], ["Si", 0.5, 0.5, 0.2214], ["Si", 0.6667, 0.8333, 0.2214], ["Si", 0.5, 1.0, 0.2214], ["Si", 0.6667, 0.3333, 0.2214], ["Si", 0.8333, 0.6667, 0.2214], ["Si", 0.8333, 0.1667, 0.2214], ["C", 0.1667, 0.6667, 0.2353], ["C", 0.3333, 0.0, 0.2353], ["C", 0.1667, 0.1667, 0.2353], ["C", 0.3333, 0.5, 0.2353], ["C", 0.5, 0.8333, 0.2353], ["C", 0.5, 0.3333, 0.2353], ["C", 0.6667, 0.6667, 0.2353], ["C", 0.8333, 0.0, 0.2353], ["C", 0.6667, 0.1667, 0.2353], ["C", 0.8333, 0.5, 0.2353], ["C", 0.0, 0.8333, 0.2353], ["C", 0.0, 0.3333, 0.2353], ["H", 0.1667, 0.6667, 0.2588], ["H", 0.3333, 0.0, 0.2588], ["H", 0.1667, 0.1667, 0.2588], ["H", 0.3333, 0.5, 0.2588], ["H", 0.5, 0.8333, 0.2588], ["H", 0.5, 0.3333, 0.2588], ["H", 0.6667, 0.6667, 0.2588], ["H", 0.8333, 0.0, 0.2588], ["H", 0.6667, 0.1667, 0.2588], ["H", 0.8333, 0.5, 0.2588], ["H", 0.0, 0.8333, 0.2588], ["H", 0.0, 0.3333, 0.2588], ["O", 0.2284, 0.8593, 0.7791], ["La", 0.938, 0.5834, 0.7412], ["La", 0.8205, 0.4658, 0.9285], ["O", 0.9751, 0.8828, 0.8642], ["Ga", 0.6438, 0.4819, 0.6547], ["Ga", 0.7152, 0.4547, 0.8141], ["O", 0.6607, 0.823, 0.9651], ["Ga", 0.1556, 0.6393, 0.6607], ["O", 0.1751, 0.8534, 0.9621], ["O", 0.5529, 0.8245, 0.7322], ["O", 0.8501, 0.0421, 0.7556], ["La", 0.4392, 0.1122, 0.6769], ["O", 0.5083, 0.5169, 0.9643], ["O", 0.225, 0.0754, 0.8226], ["O", 0.7768, 0.8265, 0.9165], ["O", 0.997, 0.9945, 0.6375], ["O", 0.5316, 0.9034, 0.7968], ["O", 0.2786, 0.8534, 0.8457], ["O", 0.003, 0.6086, 0.6891], ["O", 0.6674, 0.3323, 0.6386], ["La", 0.6692, 0.1019, 0.7441], ["O", 0.3276, 0.1847, 0.9638], ["O", 0.5507, 0.3252, 0.7922], ["La", 0.3868, 0.4159, 0.8155], ["O", 0.3232, 0.3674, 0.8648], ["O", 0.325, 0.6662, 0.639], ["O", 0.6768, 0.8447, 0.6387], ["La", 0.349, 0.4106, 0.92], ["O", 0.5366, 0.1176, 0.8521], ["Ga", 0.6732, 0.6695, 0.9449], ["O", 0.8533, 0.9472, 0.6911], ["O", 0.7986, 0.4138, 0.8467], ["Ga", 0.3692, 0.9947, 0.8738], ["O", 0.3222, 0.5882, 0.9017], ["O", 0.8314, 0.6692, 0.9632], ["O", 0.0055, 0.4947, 0.6378], ["O", 0.0416, 0.317, 0.6972], ["O", 0.4917, 0.5727, 0.7719], ["La", 0.0572, 0.8011, 0.8234], ["La", 0.8454, 0.3305, 0.6775], ["La", 0.2878, 0.3301, 0.6695], ["O", 0.7606, 0.2039, 0.7952], ["O", 0.5457, 0.3766, 0.6871], ["La", 0.2176, 0.6929, 0.9315], ["O", 0.779, 0.3448, 0.7268], ["O", 0.0835, 0.2313, 0.8111], ["O", 0.9993, 0.012, 0.9653], ["O", 0.4294, 0.909, 0.9027], ["O", 0.8415, 0.1604, 0.9625], ["O", 0.211, 0.1308, 0.7617], ["Ga", 0.2262, 0.9697, 0.7469], ["O", 0.3409, 0.1787, 0.6377], ["O", 0.1618, 0.812, 0.6412], ["La", 0.4634, 0.1363, 0.9345], ["O", 0.7271, 0.6017, 0.733], ["La", 0.3585, 0.701, 0.7702], ["La", 0.6674, 0.9704, 0.925], ["O", 0.0014, 0.6757, 0.9076], ["La", 0.7367, 0.6934, 0.8719], ["La", 0.5091, 0.3919, 0.7405], ["O", 0.6396, 0.5658, 0.8284], ["Ga", 0.0173, 0.1823, 0.9496], ["La", 0.5232, 0.825, 0.6802], ["Ga", 0.1817, 0.4777, 0.7176], ["La", 0.0438, 0.1251, 0.7244], ["O", 0.9288, 0.9051, 0.7989], ["La", 0.7245, 0.7813, 0.7569], ["O", 0.3447, 0.6649, 0.9654], ["O", 0.4972, 0.5013, 0.6376], ["Ga", 0.8452, 0.0056, 0.6541], ["O", 0.2742, 0.0663, 0.8957], ["O", 0.8677, 0.1904, 0.8531], ["O", 0.6331, 0.8334, 0.8582], ["O", 0.4197, 0.0731, 0.7358], ["O", 0.0695, 0.1759, 0.9123], ["O", 0.3023, 0.3984, 0.7213], ["O", 0.2033, 0.0861, 0.692], ["La", 0.4401, 0.0686, 0.8041], ["O", 0.1735, 0.3431, 0.9646], ["La", 0.3873, 0.711, 0.8575], ["La", 0.0059, 0.8363, 0.6778], ["O", 0.0043, 0.5081, 0.9624], ["La", 0.98, 0.3831, 0.8108], ["La", 0.107, 0.1477, 0.8635], ["La", 0.7609, 0.0034, 0.8182], ["O", 0.6379, 0.0766, 0.692], ["O", 0.8345, 0.1583, 0.6384], ["O", 0.7031, 0.2217, 0.9058], ["O", 0.2692, 0.565, 0.8159], ["O", 0.5158, 0.9954, 0.9638], ["O", 0.8105, 0.6472, 0.6407], ["Ga", 0.0974, 0.0822, 0.7947], ["O", 0.1201, 0.5127, 0.7529], ["O", 0.8972, 0.564, 0.7957], ["O", 0.2728, 0.6437, 0.6941], ["O", 0.1464, 0.3278, 0.6358], ["Ga", 0.7273, 0.2356, 0.8654], ["O", 0.4865, 0.9839, 0.6402], ["La", 0.0356, 0.8975, 0.9233], ["O", 0.6533, 0.3231, 0.9643], ["O", 0.0438, 0.8552, 0.7306], ["O", 0.6247, 0.5283, 0.9131]]}, "definitions": "The barrier for holes is the channel's valence edge less the insulator's, and that for electrons is the insulator's conduction edge less the channel's. By our own rule, the glass's valence edge passes over one filled level for every 20 anions, which in oxides usually puts it 0.2 to 0.7 eV under the highest, and with nitrogen can put it further. Its conduction edge passes over up to as many empty levels that are spread over fewer than ten atoms.", "run_times": ["r²SCAN and HSE06 on the channel's crystal (8 atoms): 8 s on 16 vCPUs (Intel Xeon).", "melt, quench and vibrations of the glass with PET-MAD, 6 runs (100 atoms): 1,603 to 2,159 s each on 4 vCPUs (AMD EPYC).", "r²SCAN relaxation of the glass in the DFT code, 6 runs (100 atoms): 119 to 457 s each on 16 vCPUs (AMD EPYC, Intel Xeon).", "levels of the glass in the DFT code, once with HSE06 and twice with dielectric-dependent PBE0, 6 runs (100 atoms): 349 to 1,596 s each on 16 vCPUs (AMD EPYC, Intel Xeon).", "melt and quench of the insulator on the channel with PET-MAD, 10 runs (270 atoms): 560 to 1,068 s each on 16 vCPUs (AMD EPYC, Intel Xeon).", "r²SCAN relaxation of the stack in the DFT code, 10 runs (366 atoms): 232 to 871 s each on 16 vCPUs (Intel Xeon)."]}